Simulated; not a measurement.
{"formula": "Ba3WN4", "space_group": "Pbca", "property": "elastic stiffness", "method": {"name": "r²SCAN, from the stresses under strains of about 1% with the atoms relaxed, at 0 K", "program": "dft", "known_error": "In our tests of r²SCAN on semiconductors and insulators without moments, the bulk modulus was typically 6% from the measured one (167 crystals), and the shear modulus 4%, mostly too high (57)."}, "notes": ["The constants are the independent ones, in Voigt's notation, with x along a and y in the plane of a and b.", "The first three moduli are a polycrystal's, as Hill's means of Reuss's and Voigt's bounds, and they give the sound speeds and the Debye temperature. The hydrostatic bulk modulus is a single crystal's, in the limit of zero pressure. The minimum conductivity is Cahill's estimate of what vibrations alone would carry in the same solid fully disordered, at high temperature, and isn't the crystal's.", "An elastically stable crystal can still have unstable vibrations.", "The values leave out spin–orbit coupling.", "The remaining notes are on the crystal's structure and ground state.", "The gap in r²SCAN is typically 20 to 30% too narrow, by our tests."], "values": {"bulk_modulus_GPa": 49.1, "shear_modulus_GPa": 21.3, "young_modulus_GPa": 55.8, "poisson_ratio": 0.31, "elastically_stable": true, "elastic_constants_GPa": {"C11": 88.1, "C12": 20.9, "C13": 40.2, "C22": 68.3, "C23": 36.8, "C33": 106, "C44": 14.9, "C55": 28.2, "C66": 14.4}, "density_g_per_cm3": 6.24, "hydrostatic_bulk_modulus_GPa": 47.3, "bulk_modulus_bounds_GPa": [47.3, 50.9], "shear_modulus_bounds_GPa": [20.1, 22.5], "universal_anisotropy_index": 0.65, "bulk_over_shear_modulus": 2.31, "young_moduli_along_x_y_z_GPa": [72.0, 54.9, 75.8], "linear_compressibilities_along_x_y_z_per_TPa": [7.49, 10.8, 2.84], "longitudinal_sound_speed_km_per_s": 3.52, "transverse_sound_speed_km_per_s": 1.85, "mean_sound_speed_km_per_s": 2.07, "debye_temperature_K": 221, "minimum_lattice_thermal_conductivity_W_per_m_K": 0.52}, "structure": {"cell": {"a": 10.433, "b": 12.2, "c": 10.902}, "sites": [["Ba", "8c", 0.0319, 0.1051, 0.1249], ["Ba", "8c", 0.1251, 0.6432, 0.0294], ["Ba", "8c", 0.1994, 0.1196, 0.7216], ["W", "8c", 0.1982, 0.1142, 0.4038], ["N", "8c", 0.0731, 0.0161, 0.3472], ["N", "8c", 0.1207, 0.2192, 0.5034], ["N", "8c", 0.1894, 0.5368, 0.506], ["N", "8c", 0.2111, 0.6779, 0.2727]], "relaxed_in": "r²SCAN", "starting_structure": "a calculated one from the Materials Project"}, "ground_state": {"method": "r²SCAN", "program": "dft", "energy_above_hull_meV_per_atom": 0, "magnetic_order": "none"}, "run_times": {"this_property": ["r²SCAN relaxation in a fixed cell for the elastic constants, 4 runs (64 atoms, 3×3×3 k-mesh): from 74 s to 2.5 min (both of those: 6 steps) on 16 vCPUs, summing to 7.2 min.", "r²SCAN relaxation in a fixed cell for the elastic constants, 3 runs (64 atoms, 3×3×3 k-mesh): from 4 s (3 steps) to 6 s (6 steps) on one H100 GPU, summing to 16 s.", "Together these used 1.9 vCPU-hours and 16 s of an H100."]}}